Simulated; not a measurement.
{"formula": "Y3ZnIn3Ge2", "space_group": "P-62m", "property": "plasma frequency and Fermi velocity", "method": {"name": "r²SCAN", "program": "The DFT code and BoltzTraP2 26.3.1", "known_error": "In our tests on 28 metals, its plasma frequencies missed the measured ones by 13% in the median and were mostly too high, most of all in the magnets Fe and FeSn, at 1.7 and 2.6 times the measured."}, "notes": ["BoltzTraP2 interpolated the bands from 108 irreducible k-points. The sums over the Fermi surface are at 300 K, without spin–orbit coupling. The plasma frequency is Drude's, unscreened. All electrons are taken to have one mean free path λ, which isn't calculated. Correlations that make electrons heavier are left out."], "structure": {"cell": {"a": 7.448, "c": 4.205}, "sites": [["Y", "3f", 0.3996, 0, 0], ["Zn", "1a", 0, 0, 0], ["In", "3g", 0.7509, 0, 0.5], ["Ge", "2d", "1/3", "2/3", 0.5]], "relaxed_in": "r²SCAN", "starting_structure": "a calculated one from the Alexandria database"}, "values": {"plasma_frequency_eV": 2.69, "rms_fermi_velocity_1e5_m_per_s": 4.21, "resistivity_times_mean_free_path_1e-16_ohm_m2": 30.8, "lowest_plasma_frequency_eV": 2.68, "highest_plasma_frequency_eV": 2.69, "resistivity_times_mean_free_path_along_best_axis_1e-16_ohm_m2": 30.6, "resistivity_times_mean_free_path_along_worst_axis_1e-16_ohm_m2": 30.9}, "ground_state": {"method": "r²SCAN", "program": "dft", "energy_above_hull_meV_per_atom": 79, "magnetic_order": "none"}, "notes_on_the_results": {"notes": ["The plasma frequency is 2.69 eV in the ab plane and 2.68 along c, with a root mean square of 2.69. On their own k-mesh, these sums have 0.35 states per eV and atom at the Fermi level.", "The resistivity times λ is 30.9 × 10⁻¹⁶ Ω m² in the ab plane and 30.6 along c, with a harmonic mean of 30.8."]}, "run_times": {"this_property": ["r²SCAN single point with band energies (9 atoms, 270 k-points, bands at 48 k-points): 23 s on 4 vCPUs (Intel Xeon).", "r²SCAN single point with band energies, 2 runs (9 atoms, 270 k-points): 7 s (bands at 108 k-points) and 18 s (bands at 320 k-points) on 16 vCPUs.", "BoltzTraP2, band interpolation and Boltzmann transport, 2 runs (9 atoms): 5 s (5 bands, 48 irreducible k-points) and 5 s (6 bands, 108 irreducible k-points) on 4 vCPUs (AMD EPYC).", "Together these used 8.9 vCPU-minutes."]}}